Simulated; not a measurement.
{"formula": "MgCoO3", "space_group": "P-1", "property": "electronic permittivity and Born charges", "method": {"name": "HSE06 perturbation theory, with the ions held, on the structure from r²SCAN+U (U = 2.3 eV on Co), in its magnetic order", "program": "dft", "known_error": "In our tests of HSE06 on 15 magnetic insulators, beside four in which it gave no value or didn't finish, the electronic permittivity was typically 6% from the measured one, and no crystal's mean error was much over 10%, except in two compounds of Eu, whose values were 20 and 51% too high."}, "notes": ["The indices and the reflectance, at normal incidence, hold well below the gap and above the vibrations, and the polarisability is by Clausius and Mossotti's relation. A single permittivity is a mean over directions, and the single index and the reflectance follow from the mean electronic permittivity. The principal indices are listed lowest first, and the birefringence is their spread.", "Tensors have x along a and y in the plane of a and b, and a Born tensor is that of the atom at its site's listed position, with a row for each direction of the field. An element's sites are numbered in the structure's order.", "The structure's stability wasn't tested in HSE06.", "The remaining notes are on the crystal's structure and ground state.", "In our tests on oxides, the gap in r²SCAN with a U missed measured ones by 0.5 eV on average, and was about as often too wide as too narrow.", "r²SCAN+U can choose the wrong magnetic order, or give one to a crystal that really has none.", "With a U, an order of the d orbitals can distort a crystal far more than it really does."], "caution": "The crystal's structure or ground state is in some doubt; see the notes after the results.", "values": {"electronic_permittivity": 5.97, "refractive_index": 2.44, "principal_refractive_indices": [2.108, 2.581, 2.605], "birefringence": 0.497, "reflectance_below_the_gap": 0.176, "electronic_polarisability_Å3_per_formula_unit": 6.98, "electronic_permittivity_tensor": [[6.74, 0.02, -0.19], [0.02, 6.64, -0.33], [-0.19, -0.33, 4.51]], "born_charges_e": [{"site": "Mg", "mean": 2.44, "tensor": [[2.22, 0.31, -0.16], [-0.34, 2.08, -0.2], [-0.03, 0.01, 3.02]]}, {"site": "Co", "mean": 3.48, "tensor": [[4.23, 0.04, -0.03], [0.07, 4.58, -0.39], [-0.23, -0.44, 1.63]]}, {"site": "O1", "mean": -2.03, "tensor": [[-2.57, -0.57, 0.83], [-0.43, -1.95, -0.36], [0.65, -0.21, -1.58]]}, {"site": "O2", "mean": -1.95, "tensor": [[-1.53, -0.13, -0.71], [0.19, -2.75, 0.13], [-0.49, 0.07, -1.57]]}, {"site": "O3", "mean": -1.94, "tensor": [[-2.36, 0.35, 0.08], [0.52, -1.96, 0.81], [0.11, 0.57, -1.49]]}]}, "structure": {"cell": {"a": 4.863, "b": 4.878, "c": 5.303, "alpha": 116.74, "beta": 90.5, "gamma": 119.2}, "sites": [["Mg", "2i", 0.1429, 0.2796, 0.4202], ["Co", "2i", 0.3346, 0.6831, 0.0197], ["O", "2i", 0.0643, 0.7782, 0.2311], ["O", "2i", 0.2821, 0.824, 0.7667], ["O", "2i", 0.4546, 0.513, 0.2303]], "relaxed_in": "r²SCAN+U (U = 2.3 eV on Co)", "starting_structure": "a calculated one from the Materials Project"}, "ground_state": {"method": "r²SCAN+U", "program": "dft", "energy_above_hull_meV_per_atom": 97, "magnetic_order": "antiferromagnetic"}, "notes_on_the_results": {"notes": ["The remaining notes are on the crystal's structure and ground state.", "The crystal's relaxation began in space group R-3 with 10 atoms in the primitive cell, and didn't keep that symmetry.", "Learned potentials relaxed some other structures of this formula and put them higher, and DFT didn't calculate them, so one may still be lower."]}, "run_times": {"this_property": ["HSE06 single point (10 atoms, 48 k-points, spin-polarised): 5.4 min on 16 vCPUs (Intel Xeon).", "HSE06 DFPT permittivity and Born charges with their ground state (10 atoms, 48 k-points, further k-points of its own for the field's response, spin-polarised): 6.7 min on 16 vCPUs (Intel Xeon).", "Together these used 3.2 vCPU-hours."]}}